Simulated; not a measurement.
{"formula": "Rb2CaCd2Te4", "space_group": "C2/m", "property": "Bader charges", "method": {"name": "r²SCAN+rVV10, with Bader's analysis of the density", "program": "our DFT code", "known_error": "In our tests on over 100 crystals, our DFT code's and VASP's mean charges of an element differed by 0.01 e in the median, and by about 0.3 e at most, in perchlorates, where our DFT code's match a calculation with all the electrons."}, "notes": ["Sites are numbered by element in the order of the structure's list, and are given only where an element's atoms differ by 0.05 e or more.", "A Bader charge is not an oxidation state: in a salt it's usually smaller, and in an alloy it also counts how the atoms share the space.", "Our own script averages the atoms' charges, and gives any maximum of the density on a bond between two like atoms of a non-metal or metalloid to those atoms.", "The values leave out spin–orbit coupling.", "The remaining notes are on the crystal's structure and ground state.", "The gap in r²SCAN+rVV10 is typically 20 to 30% too narrow, by our tests.", "With spin–orbit coupling a gap in r²SCAN+rVV10 is usually too narrow, so it needn't be nearer the real one than the gap without."], "structure": {"cell": {"a": 17.142, "b": 4.57, "c": 8.655, "beta": 109.02}, "sites": [["Rb", "4i", 0.1243, 0, 0.5552], ["Ca", "2a", 0, 0, 0], ["Cd", "4i", 0.3297, 0, 0.0218], ["Te", "4i", 0.2055, 0, 0.1922], ["Te", "4i", 0.4873, 0, 0.2437]], "relaxed_in": "r²SCAN+rVV10", "starting_structure": "a calculated one from the Alexandria database"}, "values": {"mean_charges_e": {"Rb": 0.8, "Ca": 1.48, "Cd": 0.53, "Te": -1.03}, "charges_of_unlike_sites_e": {"Te1": -0.91, "Te2": -1.15}, "mean_basin_volumes_Å3": {"Rb": 30.1, "Ca": 15.0, "Cd": 22.8, "Te": 49.6}}, "ground_state": {"method": "r²SCAN+rVV10", "program": "our DFT code", "energy_above_hull_meV_per_atom": 0, "magnetic_order": "none"}, "run_times": {"this_property": ["Our DFT code, r²SCAN+rVV10 single point with Bader charges (9 atoms, 135 k-points): 15 s on 16 vCPUs (Intel Xeon)."]}}